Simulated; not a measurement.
{"formula": "Pd3Te2", "space_group": "R32", "property": "relaxed structure and formation energy", "method": {"name": "r²SCAN", "program": "our DFT code", "known_error": "On compounds other than oxides and halides in our tests, it missed measured formation enthalpies by 0.06 eV per atom and volumes by 1.6% on average. Its competing phases and elements may have used any of our builds. Put on one zero, their energies agreed within 0.13 meV per atom in nine of ten, but about one magnetic run in fifty ended in another state."}, "notes": ["A learned potential took the relaxation's first steps, and DFT finished it. No distortion of lower symmetry was looked for, except any that an order of spins or orbitals brings, so the crystal may be unstable against one.", "The values with spin–orbit coupling rest on a further run, with no atom moved. All the others leave it out. In our tests on six compounds, our DFT code and VASP differed by 0.01 eV per atom on average in the coupling's effect on the formation energy.", "The hull is built from a list of measured and predicted phases of these elements, in the same method. Most of those were relaxed by a learned potential and then loosely by DFT, which in a few left the potential's cell as it was.", "In our tests the cohesive energies of 22 transition metals missed by 0.4 eV per atom on average, and a compound carries its elements' errors in proportion.", "The states at the Fermi level are averaged over about 0.1 eV.", "The formation energy is relative to fcc Pd (ferromagnetic in r²SCAN, unlike the real metal; the moments lower that metal by about 10 meV per Pd atom) and trigonal Te."], "values": {"formation_energy_eV_per_atom": -0.398, "energy_above_hull_meV_per_atom": 0, "cohesive_energy_eV_per_atom": 3.77, "band_gap_eV": 0.0, "states_at_fermi_level_per_eV_per_atom": 0.34, "unenhanced_sommerfeld_coefficient_mJ_per_K2_per_mol_of_atoms": 0.79, "density_g_per_cm3": 8.86, "volume_Å3_per_atom": 21.54, "magnetic_order": "none", "formation_energy_with_spin_orbit_eV_per_atom": -0.386, "band_gap_with_spin_orbit_eV": 0.0, "states_at_fermi_level_with_spin_orbit_per_eV_per_atom": 0.34, "dimensions_of_bonding": 3, "is_polar": false, "nearest_neighbours_Å": {"Pd–Te": 2.68}, "neighbours": {"Pd": "4 Te (2 at 2.68 and 2 at 2.69 Å) and 4 Pd (2 at 2.88 and 2 at 2.89 Å) [PdTe₄ tetrahedron, angles 100 to 125°]", "Te": "6 Pd (3 at 2.68 and 3 at 2.69 Å)"}, "lowest_mixture_of_other_formulas": [{"formula": "Pd9Te4", "space_group": "P2_1/c", "share_of_atoms": 0.52, "formation_energy_eV_per_atom": -0.316, "structure_is_from": "the Materials Project"}, {"formula": "PdTe", "space_group": "P6_3/mmc", "share_of_atoms": 0.48, "formation_energy_eV_per_atom": -0.351, "structure_is_from": "the Materials Project"}], "energy_above_that_mixture_meV_per_atom": -65}, "measured": ["Measured on Pd3Te2 (Rh3Te2 type, Cmcm): density 9.87 g/cm³ (X-ray density, X-ray diffraction)."], "structure": {"cell": {"a": 6.8, "c": 8.066}, "sites": [["Pd", "9d", 0.2451, 0, 0], ["Te", "6c", 0, 0, 0.2611]], "relaxed_in": "r²SCAN", "before_relaxation": {"source": "a calculated one from the Open Quantum Materials Database", "space_group": "R32", "cell": {"a": 6.828, "c": 8.097}, "sites": [["Pd", "9d", 0.2458, 0, 0], ["Te", "6c", 0, 0, 0.2616]]}}, "notes_on_the_results": {"notes": ["Through its 4 Te, Pd shares edges with 4 Pd, and corners with 12 Pd (Pd–Te–Pd 111 to 125°).", "Another structure of this formula, one from the Materials Project in space group Cmcm, lies 64 meV per atom above the crystal.", "The relaxed crystal is itself among the listed phases, one from OQMD.", "No lower state came from starting with parallel spins."]}, "run_times": {"relaxation_and_ground_state": ["The learned potential PET-MAD, first guess at the structure, which DFT may not use (5 atoms): 11 s on 4 vCPUs (Intel Xeon).", "Our DFT code, r²SCAN single point, 5 runs (5 atoms): from 6 s (275 k-points, light settings) to 15 s (864 k-points) on 4 vCPUs (AMD EPYC), summing to 47 s.", "Our DFT code, r²SCAN relaxation (5 atoms, 500 k-points, 5 steps): 18 s on 4 vCPUs (AMD EPYC).", "Our DFT code, r²SCAN single point with band energies (5 atoms, 500 k-points, bands at 213 k-points): 19 s on 4 vCPUs (AMD EPYC).", "Our DFT code, r²SCAN single point with density of states (5 atoms, 6×6×6 k-mesh, 12×12×12 k-mesh for the density of states): 13 s on 4 vCPUs (AMD EPYC).", "Our DFT code, r²SCAN+SOC single point with density of states (5 atoms, 6×6×6 k-mesh, 12×12×12 k-mesh for the density of states): 18 s on 16 vCPUs (AMD EPYC).", "Together these used 12 vCPU-minutes."]}}